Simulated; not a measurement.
{"formula": "CsTcH2Br8", "space_group": "P-1", "property": "orbital make-up of the electronic states", "method": {"name": "r²SCAN+rVV10, with Löwdin's projections of the states", "program": "our DFT code", "known_error": "In our tests on 61 crystals, our DFT code and VASP agreed within 0.05 eV on a centre and 1 point on a share nine times in ten, but another choice of orbitals often changes a share by 10 to 60% of itself, and typically moves a centre by 0.1 eV, or by 0.3 for an early metal's d and 0.7 for a metal's p."}, "notes": ["Our DFT code projects the states on free atoms' orbitals, made orthogonal by Löwdin's method, and our own script averages over energy, so counts and shares are approximate.", "A shell's centre is the mean energy of the middle 80% of its filled states, over all its element's atoms, and its marks are the means around their 10% and 90% points. Its count includes its share of the bonds, so a formally empty shell has one too.", "Energies are from the valence-band top, and states are counted down to −12 eV, or −17 for Cs 5p and Br 4p. A shell may have gaps between its marks, so its centre is a mean and needn't be a level. Weight in a distant band can pull a mark far out, and the centre too.", "The shares of the highest filled and the lowest empty state are means over any states that are degenerate with them. Those within 0.3 eV can differ, since a flatter band nearby can outweigh that state.", "The rest of the states lies in shells that aren't named, such as most elements' outer s, or in no orbital, as between the atoms. Most metals' empty p shells aren't projected on, so their neighbours' counts and shares take in part of that weight.", "The empty d shell of Cs isn't projected on, so the other atoms' shares take in part of that weight.", "These states are calculated without spin–orbit coupling, which would split Br 4p and Cs 5p.", "The remaining notes are on the crystal's structure and ground state.", "Without a U, the gap in r²SCAN+rVV10 of a compound with moments on an open d shell can be several times too narrow.", "r²SCAN+rVV10 can choose the wrong magnetic order, or give one to a crystal that really has none."], "values": {"filled_shells": {"Cs 5p": {"electrons_per_atom": 6.0, "centre_eV": -6.94, "lower_mark_eV": -7.0, "upper_mark_eV": -6.7}, "Tc 4d": {"electrons_per_atom": 5.3, "centre_eV": -2.86, "lower_mark_eV": -4.1, "upper_mark_eV": -0.3}, "H 1s": {"electrons_per_atom": 0.6, "centre_eV": -5.35, "lower_mark_eV": -5.5, "upper_mark_eV": -4.4}, "Br 4p": {"electrons_per_atom": 5.3, "centre_eV": -1.92, "lower_mark_eV": -4.3, "upper_mark_eV": -0.5}}, "shares_within_0.3_eV_of_the_valence_band_top_percent": {"Br 4p": 77, "Tc 4d": 22, "the rest": 1}, "shares_within_0.3_eV_of_the_conduction_band_bottom_percent": {"Br 4p": 90, "Tc 4d": 8, "the rest": 2}, "shares_of_the_highest_filled_state_percent": {"Br 4p": 73, "Tc 4d": 26, "the rest": 1}, "shares_of_the_lowest_empty_state_percent": {"Br 4p": 98, "the rest": 2}}, "structure": {"cell": {"a": 6.408, "b": 6.605, "c": 9.385, "alpha": 82.4, "beta": 74.78, "gamma": 61.39}, "sites": [["Cs", "1a", 0, 0, 0], ["Tc", "1f", 0.5, 0, 0.5], ["H", "2i", 0.3933, 0.3263, 0.1489], ["Br", "2i", 0.1616, 0.3008, 0.6745], ["Br", "2i", 0.1977, 1.0017, 0.3772], ["Br", "2i", 0.33, 0.333, 0.0064], ["Br", "2i", 0.4646, 0.682, 0.6688]], "relaxed_in": "r²SCAN+rVV10", "starting_structure": "a calculated one from the Alexandria database"}, "ground_state": {"method": "r²SCAN+rVV10", "program": "our DFT code", "energy_above_hull_meV_per_atom": 58, "magnetic_order": "antiferromagnetic"}, "notes_on_the_results": {"notes": ["The highest energy at which Cs 5p holds most of the states is −6.84 eV, and the next band begins 1.20 eV above that."]}, "run_times": {"this_property": ["Our DFT code, r²SCAN+rVV10 single point with density of states (24 atoms, 45 k-points, 324-point k-mesh for the density of states, spin-polarised): 3.8 min on 16 vCPUs (Intel Xeon)."]}}